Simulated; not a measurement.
{"formula": "VRuRhIr", "space_group": "Pmmm", "property": "Mössbauer parameters", "of": {"nucleus": "99Ru"}, "method": {"name": "r²SCAN", "program": "dft", "known_error": "In our tests its isomer shifts missed 11 measured ones by 0.06 mm/s on average, of a range of 1.9."}, "notes": ["The parameters are for atoms at rest. Velocities are for the γ ray of 89.4 keV. The coupling is eQVzz, for the excited level's tabulated quadrupole moment Q of +231 mb (Stone, IAEA, INDC(NDS)-0833, 2021).", "The isomer shift is against Ru metal, from the density at the nucleus by a straight line that is fitted to the measured shifts of 11 sites. Four of those are complex ions, which we calculated in salts of our own choice. We haven't compared this nucleus's calculated couplings with measured ones.", "Spin–orbit coupling is left out, which can move the gradients at and beside Ir. In our tests it moved some heavy elements' by next to nothing, and Bi's in Bi₂Se₃ by over half.", "Where the asymmetry is near 1, the signs and Vzz's axis say little."], "values": {"sites": {"Ru": {"isomer_shift_mm_per_s": -0.02, "quadrupole_coupling_mm_per_s": 0.09, "Vzz_1e21_V_per_m2": 1.11, "asymmetry": 0.89, "Vzz_axis": "along a"}}}, "structure": {"cell": {"a": 3.775, "b": 3.784, "c": 3.794}, "sites": [["V", "1a", 0, 0, 0], ["Ru", "1f", 0.5, 0.5, 0], ["Rh", "1g", 0, 0.5, 0.5], ["Ir", "1d", 0.5, 0, 0.5]], "relaxed_in": "r²SCAN", "starting_structure": "a calculated one from the Alexandria database"}, "ground_state": {"method": "r²SCAN", "program": "dft", "energy_above_hull_meV_per_atom": 15, "magnetic_order": "none"}, "notes_on_the_results": {"notes": ["By Löwdin's projections, Ru's d orbitals hold 7.28 electrons, and dxy + dx²−y² − (dxz + dyz)/2 − dz² is −0.07, with z along the axis of Vzz. These counts move charge from anions to cations, so they compare only between sites with like neighbours, and to about 0.03 electron. A positive imbalance makes Vzz more positive, but uneven p orbitals, which aren't counted, often outweigh it."]}, "run_times": {"this_property": ["r²SCAN single point with electric field gradients, 2 runs (4 atoms): 15 s (6,750 k-points) and 38 s (18,522 k-points) on 16 vCPUs (AMD EPYC).", "r²SCAN single point (4 atoms, 3,920 k-points): 40 s on 4 vCPUs (AMD EPYC).", "Together these used 17 vCPU-minutes."]}}